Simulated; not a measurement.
{"formula": "CaAgIn3", "space_group": "P2_1/m", "property": "relaxed structure and formation energy", "method": {"name": "r²SCAN", "program": "dft", "known_error": "On alloys and other crystals with few anions or none in our tests, it missed measured formation enthalpies by 0.05 eV per atom and volumes by 1.5% on average. Its competing phases and elements may have used any of our builds. Put on one zero, their energies agreed within 0.13 meV per atom in nine of ten, but about one magnetic run in fifty ended in another state."}, "notes": ["A learned potential took the relaxation's first steps, and DFT finished it. No distortion of lower symmetry was looked for, except any that an order of spins or orbitals brings, so the crystal may be unstable against one.", "The hull is built from a list of measured and predicted phases of these elements, in the same method. Most of those were relaxed by a learned potential and then loosely by DFT, which in a few left the potential's cell as it was.", "In our tests the cohesive energies of 22 transition metals missed by 0.4 eV per atom on average, and a compound carries its elements' errors in proportion.", "The states at the Fermi level are averaged over about 0.1 eV.", "A label such as In1 counts that element's sites, in the structure's order.", "The formation energy is relative to fcc Ca, fcc Ag and tetragonal In.", "Our list of phases has no other structure of this formula, so none was compared."], "structure": {"cell": {"a": 7.394, "b": 4.561, "c": 7.65, "beta": 105.34}, "sites": [["Ca", "2e", 0.2023, 0.25, 0.1812], ["Ag", "2e", 0.4679, 0.25, 0.7452], ["In", "2e", 0.0721, 0.25, 0.672], ["In", "2e", 0.6688, 0.25, 0.4801], ["In", "2e", 0.7022, 0.25, 0.0959]], "relaxed_in": "r²SCAN", "before_relaxation": {"source": "a calculated one from the Alexandria database", "space_group": "P2_1/m", "cell": {"a": 7.435, "b": 4.624, "c": 7.655, "beta": 104.7}, "sites": [["Ca", "2e", 0.2061, 0.25, 0.1788], ["Ag", "2e", 0.4618, 0.25, 0.7571], ["In", "2e", 0.0611, 0.25, 0.6612], ["In", "2e", 0.6547, 0.25, 0.4804], ["In", "2e", 0.7172, 0.25, 0.0998]]}}, "values": {"formation_energy_eV_per_atom": -0.332, "energy_above_hull_meV_per_atom": 52, "cohesive_energy_eV_per_atom": 2.76, "band_gap_eV": 0.0, "states_at_fermi_level_per_eV_per_atom": 0.32, "unenhanced_sommerfeld_coefficient_mJ_per_K2_per_mol_of_atoms": 0.77, "density_g_per_cm3": 6.57, "volume_Å3_per_atom": 24.88, "magnetic_order": "none", "dimensions_of_bonding": 3, "is_polar": false, "nearest_neighbours_Å": {"Ag–In": 2.78, "Ca–Ag": 3.28}, "neighbours": {"Ca": "2 Ag at 3.28 Å, 11 In at 3.31 to 4.12 Å and 2 Ca at 4.18 Å", "Ag": "7 In at 2.78 to 3.01 Å and 2 Ca at 3.28 Å", "In1": "1 Ag at 2.83 Å, 7 In at 2.95 to 3.43 Å and 3 Ca (2 at 3.43 and 1 at 3.76 Å)", "In2": "3 Ag (1 at 2.81 and 2 at 2.88 Å), 6 In (2 at 2.95 to 3.01 and 4 at 3.38 to 3.45 Å) and 3 Ca (2 at 3.39 and 1 at 3.60 Å) [distorted cuboctahedron]", "In3": "3 Ag (1 at 2.78 and 2 at 3.01 Å), 3 In (1 at 3.01 and 2 at 3.09 Å) and 3 Ca (2 at 3.31 and 1 at 3.58 Å)"}, "lowest_mixture_of_other_formulas": [{"formula": "CaIn2", "space_group": "P6_3/mmc", "share_of_atoms": 0.525, "formation_energy_eV_per_atom": -0.594, "structure_is_from": "the Materials Project"}, {"formula": "CaAg6In6", "space_group": "Immm", "share_of_atoms": 0.325, "formation_energy_eV_per_atom": -0.192, "structure_is_from": "Alexandria"}, {"formula": "AgIn2", "space_group": "Fm-3m", "share_of_atoms": 0.15, "formation_energy_eV_per_atom": -0.066, "structure_is_by_analogy": true}], "energy_above_that_mixture_meV_per_atom": 52}, "notes_on_the_results": {"notes": ["The AgIn₂ in the mixture lies 19 meV per atom below a measured form, which is in space group I4/mcm (COD 1509415).", "No moments survive from a start with parallel spins."]}, "run_times": {"relaxation_and_ground_state": ["The learned potential PET-MAD, first guess at the structure, which DFT may not use (10 atoms): 11 s on 4 vCPUs (AMD EPYC).", "r²SCAN single point, 2 runs (10 atoms): 8 s (128 k-points, light settings) and 12 s (36 k-points, spin-polarised) on 4 vCPUs.", "r²SCAN single point, 2 runs (10 atoms): 8 s (336 k-points) and 10 s (128 k-points, spin-polarised, light settings) on 16 vCPUs (AMD EPYC).", "r²SCAN relaxation (10 atoms, 160 k-points, 6 steps): 11 s on 16 vCPUs (Intel Xeon).", "r²SCAN single point with band energies (10 atoms, 180 k-points, bands at 265 k-points): 19 s on 16 vCPUs (AMD EPYC).", "Together these used 15 vCPU-minutes."]}}